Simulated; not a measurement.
{"formula": "TaNi2Al3", "space_group": "P4/mmm", "property": "relaxed structure and formation energy", "method": {"name": "r²SCAN", "program": "dft", "known_error": "On alloys and other crystals with few anions or none in our tests, it missed measured formation enthalpies by 0.05 eV per atom and volumes by 1.5% on average. Its competing phases and elements may have used any of our builds. Put on one zero, their energies agreed within 0.13 meV per atom in nine of ten, but about one magnetic run in fifty ended in another state."}, "notes": ["A learned potential took the relaxation's first steps, and DFT finished it. No distortion of lower symmetry was looked for, except any that an order of spins or orbitals brings, so the crystal may be unstable against one.", "The values with spin–orbit coupling rest on a further run, with no atom moved. All the others leave it out.", "The hull is built from a list of measured and predicted phases of these elements, in the same method. Most of those were relaxed by a learned potential and then loosely by DFT, which in a few left the potential's cell as it was.", "In our tests the cohesive energies of 22 transition metals missed by 0.4 eV per atom on average, and a compound carries its elements' errors in proportion.", "The states at the Fermi level are averaged over about 0.1 eV.", "A label such as Al1 counts that element's sites, in the structure's order.", "The formation energy is relative to bcc Ta, ferromagnetic fcc Ni and fcc Al.", "Our list of phases has no other structure of this formula, so none was compared."], "structure": {"cell": {"a": 2.856, "c": 9.774}, "sites": [["Ta", "1a", 0, 0, 0], ["Ni", "2g", 0, 0, 0.3519], ["Al", "1d", 0.5, 0.5, 0.5], ["Al", "2h", 0.5, 0.5, 0.207]], "relaxed_in": "r²SCAN", "before_relaxation": {"source": "a calculated one from the Alexandria database", "space_group": "P4/mmm", "cell": {"a": 2.866, "c": 9.949}, "sites": [["Ta", "1a", 0, 0, 0], ["Ni", "2g", 0, 0, 0.352], ["Al", "1d", 0.5, 0.5, 0.5], ["Al", "2h", 0.5, 0.5, 0.2059]]}}, "values": {"formation_energy_eV_per_atom": -0.558, "energy_above_hull_meV_per_atom": 46, "cohesive_energy_eV_per_atom": 5.23, "band_gap_eV": 0.0, "states_at_fermi_level_per_eV_per_atom": 0.36, "unenhanced_sommerfeld_coefficient_mJ_per_K2_per_mol_of_atoms": 0.85, "density_g_per_cm3": 7.9, "volume_Å3_per_atom": 13.29, "magnetic_order": "none", "formation_energy_with_spin_orbit_eV_per_atom": -0.558, "band_gap_with_spin_orbit_eV": 0.0, "states_at_fermi_level_with_spin_orbit_per_eV_per_atom": 0.36, "dimensions_of_bonding": 3, "is_polar": false, "nearest_neighbours_Å": {"Ni–Al": 2.47, "Ta–Ta": 2.86}, "neighbours": {"Ta": "4 Ta at 2.86 Å and 8 Al at 2.86 Å [cuboctahedron]", "Ni": "8 Al (4 at 2.47 and 4 at 2.48 Å) and 5 Ni (4 at 2.86 and 1 at 2.89 Å)", "Al1": "8 Ni at 2.48 Å and 6 Al at 2.86 Å", "Al2": "4 Ni at 2.47 Å, 5 Al at 2.86 Å and 4 Ta at 2.86 Å"}, "shortest_distances_of_other_pairs_Å": {"Ta–Ni": 3.44}, "lowest_mixture_of_other_formulas": [{"formula": "NiAl", "space_group": "Pm-3m", "share_of_atoms": 0.5, "formation_energy_eV_per_atom": -0.676, "structure_is_from": "the Materials Project"}, {"formula": "Ta2NiAl3", "space_group": "P6_3/mmc", "share_of_atoms": 0.5, "formation_energy_eV_per_atom": -0.532, "structure_is_from": "Alexandria"}], "energy_above_that_mixture_meV_per_atom": 46}, "notes_on_the_results": {"notes": ["The relaxed crystal is itself among the listed phases, one from Alexandria.", "No lower state came from starting with parallel or opposed spins."]}, "run_times": {"relaxation_and_ground_state": ["The learned potential PET-OMat, first guess at the structure, which DFT may not use (6 atoms): 9 s on 4 vCPUs (AMD EPYC).", "r²SCAN single point, 12 runs: from 3 s (6 atoms, 392 k-points, light settings) to 21 s (12 atoms, 216 k-points, spin-polarised, light settings) on 4 vCPUs (AMD EPYC), summing to 1.9 min.", "r²SCAN relaxation (6 atoms, 486 k-points, 5 steps): 10 s on 4 vCPUs (AMD EPYC).", "r²SCAN relaxation (6 atoms, 1,152 k-points, 5 steps): 7 s on 16 vCPUs (AMD EPYC).", "r²SCAN single point with band energies (6 atoms, 588 k-points, bands at 256 k-points): 6 s on 4 vCPUs (AMD EPYC).", "r²SCAN single point with density of states (6 atoms, 200 k-points, 1,600-point k-mesh for the density of states): 7 s on 4 vCPUs (AMD EPYC).", "r²SCAN+SOC single point with density of states (6 atoms, 200 k-points, 1,600-point k-mesh for the density of states): 10 s on 16 vCPUs (AMD EPYC).", "Together these used 14 vCPU-minutes."]}}